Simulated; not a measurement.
{"formula": "AgScSe2", "space_group": "P-3m1", "property": "Seebeck coefficient against doping and temperature", "of": {"carriers": "holes"}, "method": {"name": "Boltzmann equation at a constant relaxation time, on HSE06's bands with spin–orbit coupling, as our own script fitted them to its levels and r²SCAN's", "program": "The DFT code and BoltzTraP2 26.3.1", "known_error": "In our tests on 16 doped crystals with gaps under 1 eV in r²SCAN, it missed 66 measured coefficients by 20 μV/K in the median, and nine in ten by under 70."}, "notes": ["BoltzTraP2 interpolated the bands from 405 k-points that symmetry leaves distinct, and misses further points near the edges by about 1 meV.", "Each mass is that of one parabolic band with as many holes and the same conductivity or Seebeck coefficient.", "The values without an axis are for grains of all orientations side by side.", "While one sign of carrier conducts, the coefficient depends on how the relaxation time changes with energy, and not on its length. The second set of values has scattering in proportion to the density of states, which in doped crystals missed measurements by more, nearly always falling short, and sometimes had the wrong sign.", "Doping only moves the Fermi level in the static crystal's bands, which is crude at 10²¹ per cm³. Phonon drag and polarons are left out, and whether the crystal can be so doped or so heated isn't calculated.", "The remaining notes are on the crystal's structure and ground state.", "r²SCAN puts Cu's and Ag's filled d levels too high, so such a compound's gap is typically 0.6 to 1.1 eV too narrow, and can close."], "caution": "Some of these results are doubtful; see the notes after them.", "structure": {"cell": {"a": 3.896, "c": 6.627}, "sites": [["Ag", "1a", 0, 0, 0], ["Sc", "1b", 0, 0, 0.5], ["Se", "2d", "1/3", "2/3", 0.2683]], "relaxed_in": "r²SCAN", "starting_structure": "a calculated one from the Materials Project"}, "values": {"net_doping_per_cm3": [1e+18, 1e+19, 1e+20, 1e+21], "seebeck_coefficient_microvolt_per_K": {"300 K": [347, 165, 59, 68], "600 K": [462, 273, 147, 110], "900 K": [578, 387, 237, 141]}, "seebeck_coefficient_with_scattering_by_density_of_states_microvolt_per_K": {"300 K": [288, 113, 16, 24], "600 K": [380, 190, 43, 17], "900 K": [447, 253, 86, 26]}, "seebeck_coefficient_by_axis_microvolt_per_K": {"a": {"300 K": [345, 163, 58, 60], "600 K": [456, 266, 136, 101], "900 K": [562, 370, 218, 133]}, "c": {"300 K": [356, 175, 67, 83], "600 K": [489, 301, 187, 128], "900 K": [634, 443, 289, 157]}}, "conductivity_over_relaxation_time_1e18_per_ohm_m_s": {"300 K": [0.087, 0.83, 6.3, 55], "600 K": [0.075, 0.72, 6.1, 53], "900 K": [0.065, 0.64, 5.8, 51]}, "conductivity_over_relaxation_time_by_axis_1e18_per_ohm_m_s": {"a": {"300 K": [0.11, 1.0, 7.5, 53], "600 K": [0.091, 0.88, 7.2, 51], "900 K": [0.075, 0.74, 6.5, 49]}, "c": {"300 K": [0.043, 0.42, 3.8, 58], "600 K": [0.041, 0.41, 4.0, 56], "900 K": [0.043, 0.44, 4.5, 54]}}, "undoped_seebeck_coefficient_microvolt_per_K": {"900 K": 196}, "undoped_seebeck_coefficient_with_scattering_by_density_of_states_microvolt_per_K": {"900 K": 697}, "undoped_seebeck_coefficient_by_axis_microvolt_per_K": {"a": {"900 K": 145}, "c": {"900 K": 401}}, "undoped_conductivity_over_relaxation_time_1e18_per_ohm_m_s": {"900 K": 0.0015}, "undoped_conductivity_over_relaxation_time_by_axis_1e18_per_ohm_m_s": {"a": {"900 K": 0.0018}, "c": {"900 K": 0.00092}}, "undoped_carriers_of_each_sign_per_cm3": {"900 K": 1.5e+16}, "fermi_level_below_the_valence_band_top_eV": {"300 K": [-0.04, 0.04, 0.19, 0.43], "600 K": [-0.14, -0.01, 0.17, 0.42], "900 K": [-0.28, -0.1, 0.11, 0.39]}, "conductivity_mass_in_electron_masses": {"300 K": [0.32, 0.34, 0.45, 0.52], "600 K": [0.38, 0.39, 0.46, 0.53], "900 K": [0.44, 0.44, 0.48, 0.56]}, "seebeck_mass_in_electron_masses": {"300 K": [0.32, 0.33, 0.43, 2.3], "600 K": [0.39, 0.41, 0.64, 2.0], "900 K": [0.65, 0.67, 0.94, 1.9]}, "highest_power_factor_over_relaxation_time_1e10_W_per_m_K2_s": {"300 K": 26, "600 K": 64, "900 K": 100}, "doping_at_that_power_factor_per_cm3": {"300 K": 9e+20, "600 K": 1e+21, "900 K": 1e+21}, "seebeck_coefficient_at_that_power_factor_microvolt_per_K": {"300 K": 74, "600 K": 110, "900 K": 141}, "with_a_coefficient_of_at_least_100_microvolt_per_K": {"highest_power_factor_over_relaxation_time_1e10_W_per_m_K2_s": {"300 K": 2.3}, "doping_at_that_power_factor_per_cm3": {"300 K": 2e+19}, "seebeck_coefficient_at_that_power_factor_microvolt_per_K": {"300 K": 135}}, "gap_of_these_bands_eV": 1.38}, "ground_state": {"method": "r²SCAN", "program": "dft", "energy_above_hull_meV_per_atom": 0, "magnetic_order": "none"}, "notes_on_the_results": {"notes": ["The bands are r²SCAN's, corrected by a fit to HSE06's own levels at 57 k-points. Near the edges the fit misses a point that is left out of it by about 2 meV, on average.", "The bands have a gap of 1.38 eV, against a gap of 0.86 eV in r²SCAN with spin–orbit coupling.", "Within 0.3 eV of their top, the valence bands have maxima at A (one valley) and at A (one valley, 0.27 eV lower). Valleys with a barrier of under 15 meV between them count as one.", "The undoped values hang on the gap, and the coefficient above all on the assumption that electrons and holes have the same relaxation time. At 900 K they hold only for a perfect crystal, since a real one's defects can outnumber so few carriers. At 300 and 600 K the gap is too wide for the sums to give them.", "The highest power factor is sought among the dopings of 10¹⁷ to 10²¹ per cm³ that give the coefficient the carriers' own sign, and leave the Fermi level within 0.5 eV of the gap. At 600 and 900 K it is still rising at one of those limits. At 300 K its coefficient is under 100 μV/K in size, so the carriers' own conduction of heat would leave a poor thermoelectric."]}, "run_times": {"this_property": ["r²SCAN+SOC single point with band energies, 3 runs (4 atoms, 144 k-points): from 12 s (bands at 12 k-points) to 17 s (bands at 27 k-points) on 4 vCPUs (AMD EPYC), summing to 46 s.", "r²SCAN+SOC single point with band energies, 3 runs (4 atoms, 144 k-points): from 8 s to 11 s (both of those: bands at 110 k-points) on 16 vCPUs (AMD EPYC), summing to 29 s.", "Gaussian-process model of a hybrid's correction to the bands, 3 runs: 1 to 2 s each on 4 vCPUs, summing to 4 s.", "HSE06+SOC single point with band energies, 2 runs (4 atoms, 75 k-points, light settings): 50 s (bands at 20 k-points) and 55 s (bands at 25 k-points) on 16 vCPUs (AMD EPYC).", "BoltzTraP2, band interpolation and Boltzmann transport (4 atoms, 5 bands, 405 irreducible k-points): 6 s on 4 vCPUs (AMD EPYC).", "BoltzTraP2, band interpolation and search for valleys (4 atoms, 5 bands, 405 irreducible k-points): 4 s on 4 vCPUs (AMD EPYC).", "Together these used 40 vCPU-minutes."]}}